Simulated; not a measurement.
{"formula": "LaAsO4", "space_group": "I4_1/a", "property": "point defect", "of": {"defect": "O vacancy"}, "method": {"name": "DD-RSH-CAM supercell at one k-point, with the atoms held where r²SCAN left them after a search in PBEsol, and corrected for its size", "program": "VASP 6.6.1, with our DFT code for the band gap and the permittivities, and pydefect 0.10.1 for the correction", "known_error": "Seven anion vacancies' levels were 0.2 eV from measured ones on average."}, "notes": ["Charges from +2 to 0 were calculated, in a supercell of 60 atoms whose images lie 10.1 Å apart. There, at one mean-value k-point, away from Γ, VASP relaxed six defect structures with PBEsol, and then, with r²SCAN, the best at each charge that the defect held. A relaxation stops, often at its first step in the second functional, once it is predicted to gain under 4 meV more in the first or 8 meV in the second, and that gain is counted. One that runs out of steps may have up to 50 meV left. The size correction (after Kumagai and Oba) uses a static permittivity of 12.6 to 15.5 by axis.", "In our tests on nine oxides of Zn, Cd or main-group metals, DD-RSH-CAM's gap was always wider than the measured one, by 0.7 eV on average. So this gap may be too wide, and levels may lie nearer one edge or both than is given.", "The remaining notes are on the crystal's structure and ground state.", "A real form can lie above another if it is made at high pressure or temperature. DFT can also misrank two forms, as r²SCAN puts rutile above anatase, and hcp Co above bcc.", "The gap in r²SCAN is typically 20 to 30% too narrow, by our tests."], "caution": "Some of these results are doubtful; see the notes after them.", "structure": {"origin_choice": 2, "cell": {"a": 5.189, "c": 11.881}, "sites": [["La", "4a", 0, 0.25, 0.125], ["As", "4b", 0, 0.25, 0.625], ["O", "16f", 0.129, 0.0061, 0.7014]], "relaxed_in": "r²SCAN", "starting_structure": "a calculated one from the Materials Project"}, "values": {"host_band_gap_eV": 8.03, "stable_charges": [2, 0], "further_charges_may_be_stable": true, "transition_levels": [{"charges": "+2/0", "above_valence_band_eV": 3.87, "below_conduction_band_eV": 4.16}]}, "ground_state": {"method": "r²SCAN", "program": "our DFT code", "energy_above_hull_meV_per_atom": 8, "magnetic_order": "none"}, "notes_on_the_results": {"notes": ["VASP then ran DD-RSH-CAM on three of the defect's structures and on the perfect cell, with the atoms held. Those are the states that were stable in r²SCAN or might become so, and the hybrid hasn't tested any other charge. The valence-band top is the perfect cell's highest level, moved by r²SCAN's step from its k-point to the true top, and the gap of 8.0 eV is DD-RSH-CAM's by our DFT code. DD-RSH-CAM's share of exact exchange falls from 100% at short range to 27% at long range, which is the inverse of the crystal's electronic permittivity, and is half way between at 0.3 Å.", "As the Fermi level rises through the gap, the defect's charge goes from +2 to 0. (+2/0) lies 3.87 eV above the valence-band top and 4.16 eV below the conduction-band bottom. It takes more than one electron at once (negative U), and there the charge +1 lies 0.67 eV higher. No negative state was found to be stable in the gap.", "Counting from the valence-band top, the study from r²SCAN's energies, in HSE06's gap of 6.3 eV, has (+2/0) at 2.46 eV. That puts (+2/0) 3.81 eV below HSE06's conduction-band bottom.", "At a charge of +2, its nearest As (at first 1.70 Å away) moves about 0.95 Å outwards. At a charge of 0, its nearest As (at first 1.70 Å away) moves about 0.15 Å inwards.", "At a charge of 0, DD-RSH-CAM leaves a force of 1.5 eV/Å, net of any in the perfect cell, on an atom, so that state might gain up to some tenths of an eV by relaxing.", "Much of the conduction-band bottom lies on La, whose 4f levels r²SCAN misplaces, so the defect's levels are less sure than usual. No run was made at a negative charge, since the search stops where PBEsol shows no level of the defect's own for more electrons, so such a state isn't ruled out.", "The remaining notes are on the crystal's structure and ground state.", "The crystal lies 8 meV per atom above another structure of this formula, one from the Materials Project in space group P2_1/c."]}, "run_times": {"this_property": ["Our DFT code, r²SCAN DFPT permittivity and Born charges with their ground state (12 atoms, 75 k-points, further k-points of its own for the field's response): 8 s on 16 vCPUs (AMD EPYC).", "Our DFT code, RPA@r²SCAN dielectric matrix at one q-point with its ground state (12 atoms, 9 k-points, 667 empty bands, 150 eV screening cutoff): 13 s on 16 vCPUs (Intel Xeon).", "Our DFT code, DD-RSH-CAM single point (12 atoms, 32 k-points): 37 s on 16 vCPUs (Intel Xeon).", "Our DFT code, DD-RSH-CAM's screened stand-in single point with band energies (12 atoms, 32 k-points, bands at 4 k-points): 33 s on 16 vCPUs (AMD EPYC).", "Our DFT code, r²SCAN single point (12 atoms, 75 k-points): 8 s on 4 vCPUs (Intel Xeon).", "Our DFT code, HSE06 single point with band energies (12 atoms, 32 k-points, bands at 4 k-points): 36 s on 16 vCPUs (Intel Xeon).", "Our DFT code, r²SCAN single point with band energies (12 atoms, 128 k-points, bands at 4 k-points): 7 s on 4 vCPUs (Intel Xeon).", "Our DFT code, r²SCAN DFPT Γ-point phonons, permittivity and Born charges with their ground state (12 atoms, 75 k-points, further k-points of its own for the field's response): 13 s on 16 vCPUs (AMD EPYC).", "pydefect, finite-size charge corrections, 8 runs: 2 to 3 s each on 4 vCPUs, summing to 18 s.", "Its runs, timed or not, include those on the perfect crystal, and the semilocal search for the defect's structures."]}}